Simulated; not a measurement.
{"formula": "Mn5O8", "space_group": "C2/m", "property": "band gap and magnetic moments under pressure", "method": {"name": "r²SCAN+U (U = 1.7 eV on Mn), from cells of slightly less and more volume with the shape and atoms relaxed, at 0 K", "program": "dft", "known_error": "In our tests of r²SCAN on nine mostly stiff crystals without moments, the gap's dE/d ln V was on average 1.0 eV from the measured one and its dE/dP 7 meV per GPa, though a soft crystal's error per GPa can be many times that, and those tests say nothing of a magnet's slopes."}, "notes": ["The remaining notes are on the crystal's structure and ground state.", "In our tests on oxides, the gap in r²SCAN with a U missed measured ones by 0.5 eV on average, and was about as often too wide as too narrow.", "r²SCAN+U can choose the wrong magnetic order, or give one to a crystal that really has none."], "caution": "Some of these results are doubtful; see the notes after them.", "values": {"gap_slope_with_pressure_meV_per_GPa": null, "gap_slope_with_log_volume_eV": null, "least_direct_gap_slope_with_log_volume_eV": 2.45, "log_moment_slope_with_log_volume": 0.32, "hydrostatic_bulk_modulus_GPa": 155}, "structure": {"cell": {"a": 10.358, "b": 5.731, "c": 4.876, "beta": 109.28}, "sites": [["Mn", "2a", 0, 0, 0], ["Mn", "4h", 0, 0.2595, 0.5], ["Mn", "4i", 0.2809, 0, 0.8439], ["O", "4i", 0.1026, 0, 0.4073], ["O", "4i", 0.3944, 0, 0.5643], ["O", "8j", 0.1097, 0.2252, 0.8942]], "relaxed_in": "r²SCAN+U (U = 1.7 eV on Mn)", "starting_structure": "a measured one from the Crystallography Open Database"}, "ground_state": {"method": "r²SCAN+U", "program": "dft", "energy_above_hull_meV_per_atom": 0, "band_gap_eV": 1.53, "magnetic_order": "antiferromagnetic", "kind_of_order_is_decided_in_this_method": false}, "notes_on_the_results": {"notes": ["With 2% less and more volume (steps of 0.02 in ln V), and the shape and atoms relaxed, in the same magnetic order, the pressure changes by +3.27 and −2.92 GPa, which is a bulk modulus of 155 GPa. Each 1% of volume changes a by 0.33%, b by 0.29% and c by 0.28%, and the angles too.", "The r²SCAN+U gap changes by −49 meV when squeezed and by +11 meV when stretched. Those make no single slope, as the top of the valence bands moves to another k-point when stretched. The squeezed side alone gives a dE/d ln V of 2.46 eV and the stretched side 0.53, and neither counts as a result.", "The least direct gap changes by −49 meV when squeezed and by +49 meV when stretched, so its dE/d ln V is 2.45 eV and its dE/dP is −15.8 meV per GPa.", "The integral of the spin density's size, which is 1.46 μB per atom, changes by −0.64% when squeezed and by +0.64% when stretched, so d ln m/d ln V is 0.32."]}, "run_times": {"this_property": ["r²SCAN+U relaxation in a fixed cell, 7 runs (26 atoms, 144 k-points, spin-polarised): from 29 s (4 steps) to 42 s (5 steps) on 16 vCPUs, summing to 3.9 min.", "r²SCAN+U single point with band energies, 3 runs (26 atoms, 144 k-points, spin-polarised): from 24 s to 26 s (both of those: bands at 59 k-points) on 16 vCPUs, summing to 75 s.", "Together these used 82 vCPU-minutes."]}}